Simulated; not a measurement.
{"formula": "Ba2BS6", "space_group": "P2_1/c", "property": "orbital make-up of the electronic states", "method": {"name": "r²SCAN+rVV10, with Löwdin's projections of the states", "program": "our DFT code", "known_error": "In our tests on 61 crystals, our DFT code and VASP agreed within 0.05 eV on a centre and 1 point on a share nine times in ten, but another choice of orbitals often changes a share by 10 to 60% of itself, and typically moves a centre by 0.1 eV, or by 0.3 for an early metal's d and 0.7 for a metal's p."}, "notes": ["Our DFT code projects the states on free atoms' orbitals, made orthogonal by Löwdin's method, and our own script averages over energy, so counts and shares are approximate.", "A shell's centre is the mean energy of the middle 80% of its filled states, over all its element's atoms, and its marks are the means around their 10% and 90% points. Its count includes its share of the bonds, so a formally empty shell has one too.", "Energies are from the valence-band top, and states are counted down to −17 eV. A shell may have gaps between its marks, so its centre is a mean and needn't be a level. Weight in a distant band can pull a mark far out, and the centre too.", "The shares of the highest filled and the lowest empty state are means over any states that are degenerate with them. Those within 0.3 eV can differ, since a flatter band nearby can outweigh that state.", "The rest of the states lies in shells that aren't named, such as most elements' outer s, or in no orbital, as between the atoms. Most metals' empty p shells aren't projected on, so their neighbours' counts and shares take in part of that weight.", "The empty d shell of Ba is projected on for the shares, and not for the counts.", "The d shell of Ba is wide enough to take in part of the neighbours' states, so its weight in the filled states can be too high.", "These states are calculated without spin–orbit coupling, which would split Ba 5p.", "The remaining notes are on the crystal's structure and ground state.", "The gap in r²SCAN+rVV10 is typically 20 to 30% too narrow, by our tests."], "values": {"filled_shells": {"Ba 5p": {"electrons_per_atom": 6.0, "centre_eV": -12.2, "lower_mark_eV": -12.8, "upper_mark_eV": -11.5}, "B 2p": {"electrons_per_atom": 2.4, "centre_eV": null, "lower_mark_eV": null, "upper_mark_eV": -2.2}, "S 3p": {"electrons_per_atom": 4.6, "centre_eV": -2.64, "lower_mark_eV": -6.8, "upper_mark_eV": -0.5}}, "shares_within_0.3_eV_of_the_valence_band_top_percent": {"S 3p": 90, "Ba 5d": 5, "B 2p": 1, "the rest": 4}, "shares_within_0.3_eV_of_the_conduction_band_bottom_percent": {"S 3p": 62, "Ba 5d": 13, "B 2p": 1, "the rest": 24}, "shares_of_the_highest_filled_state_percent": {"S 3p": 92, "Ba 5d": 3, "the rest": 4}, "shares_of_the_lowest_empty_state_percent": {"S 3p": 61, "Ba 5d": 13, "B 2p": 1, "the rest": 25}}, "structure": {"cell": {"a": 9.151, "b": 13.025, "c": 16.758, "beta": 115.18}, "sites": [["Ba", "4e", 0.0018, 0.2134, 0.2229], ["Ba", "4e", 0.1779, 0.0285, 0.6255], ["Ba", "4e", 0.3285, 0.5272, 0.6587], ["Ba", "4e", 0.4644, 0.2504, 0.5105], ["B", "4e", 0.2151, 0.0163, 0.4182], ["B", "4e", 0.4016, 0.2489, 0.7422], ["S", "4e", 0.0405, 0.5576, 0.7135], ["S", "4e", 0.0971, 0.0991, 0.9157], ["S", "4e", 0.1064, 0.1303, 0.4251], ["S", "4e", 0.1913, 0.6102, 0.9521], ["S", "4e", 0.2159, 0.64, 0.4791], ["S", "4e", 0.2564, 0.2172, 0.1326], ["S", "4e", 0.2929, 0.0023, 0.9592], ["S", "4e", 0.344, 0.62, 0.2975], ["S", "4e", 0.3499, 0.1621, 0.8101], ["S", "4e", 0.359, 0.0553, 0.3741], ["S", "4e", 0.3875, 0.7085, 0.2057], ["S", "4e", 0.4793, 0.5718, 0.8591]], "relaxed_in": "r²SCAN+rVV10", "starting_structure": "a measured one from the Crystallography Open Database"}, "ground_state": {"method": "r²SCAN+rVV10", "program": "our DFT code", "energy_above_hull_meV_per_atom": 6, "magnetic_order": "none"}, "notes_on_the_results": {"notes": ["Part of B 2p lies far down, among the s bands, which pull its lower mark down to −13.2 eV, and can pull its centre too, which comes out at −6.47 eV, so neither is given as a value.", "The highest energy at which Ba 5p holds most of the states is −11.55 eV, with no empty range between that and the next filled states."]}, "run_times": {"this_property": ["Our DFT code, r²SCAN+rVV10 single point with density of states, 2 runs (72 atoms, 3×3×3 k-mesh, 120-point k-mesh for the density of states): 10 to 11 min each on 16 vCPUs (AMD EPYC).", "Of these, the runs added for the analysis of the shells (methods run: r²SCAN+rVV10) used 2.7 vCPU-hours.", "Of these, the runs added for the analysis of the band edges (methods run: r²SCAN+rVV10) used 3.0 vCPU-hours.", "A calculation may also rest on runs that weren't added for it."]}}